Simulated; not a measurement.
{"formula": "BaTi5O11", "space_group": "P2_1/c", "property": "relaxed structure and ground state", "method": {"name": "RPBE", "program": "dft", "in_general": "The crystal is relaxed with density functional theory in a plane-wave PAW code, using RPBE, a GGA functional, with spin. DFT starts from a learned potential's guess (PET-MAD or PET-OMat) where that lies near the starting structure, and from the starting structure too where the guess goes far. A few collinear magnetic orders are tried wherever a moment survives, and the relaxation keeps the starting symmetry unless such an order lowers it. All this is at 0 K, for perfectly ordered crystals, without zero-point energy, spin–orbit coupling, a Hubbard U or long-range dispersion forces."}, "values": {"volume_Å3_per_atom": 12.62, "density_g_per_cm3": 4.28, "formation_energy_eV_per_atom": -2.91, "band_gap_eV": 2.79, "least_direct_gap_eV": 2.79, "magnetic_order": "none"}, "structure": {"cell": {"a": 7.707, "b": 14.394, "c": 10.139, "beta": 130.27}, "sites": [["Ba", "4e", 0.0448, 0.0821, 0.2476], ["Ti", "4e", 0.015, 0.6556, 0.652], ["Ti", "4e", 0.2313, 0.1789, 0.6851], ["Ti", "4e", 0.3077, 0.6574, 0.0574], ["Ti", "4e", 0.4751, 0.5148, 0.7222], ["Ti", "4e", 0.4991, 0.1785, 0.0736], ["O", "4e", 0.0239, 0.6054, 0.8446], ["O", "4e", 0.0009, 0.7491, 0.0065], ["O", "4e", 0.2146, 0.5722, 0.6749], ["O", "4e", 0.2382, 0.2378, 0.8687], ["O", "4e", 0.2421, 0.0858, 0.0188], ["O", "4e", 0.273, 0.7415, 0.8816], ["O", "4e", 0.2836, 0.0836, 0.5893], ["O", "4e", 0.3056, 0.5912, 0.2322], ["O", "4e", 0.4786, 0.2401, 0.2398], ["O", "4e", 0.506, 0.0968, 0.9157], ["O", "4e", 0.51, 0.5737, 0.1096]], "relaxed_in": "RPBE", "starting_structure": "a measured one from the Crystallography Open Database", "before_relaxation": {"space_group": "P2_1/c", "cell": {"a": 7.52, "b": 14.02, "c": 9.933, "beta": 130.18}, "sites": [["Ba", "4e", 0.0321, 0.0826, 0.2329], ["Ti", "4e", 0.0246, 0.6621, 0.6569], ["Ti", "4e", 0.238, 0.1732, 0.6899], ["Ti", "4e", 0.2952, 0.6615, 0.0509], ["Ti", "4e", 0.4775, 0.5087, 0.7308], ["Ti", "4e", 0.4879, 0.1755, 0.0722], ["O", "4e", 0.008, 0.6048, 0.8369], ["O", "4e", 0.0165, 0.7495, 0.0032], ["O", "4e", 0.2071, 0.5734, 0.6672], ["O", "4e", 0.2311, 0.2406, 0.872], ["O", "4e", 0.2501, 0.0863, 0.0269], ["O", "4e", 0.2636, 0.7419, 0.8723], ["O", "4e", 0.2767, 0.0854, 0.5824], ["O", "4e", 0.2968, 0.5913, 0.2313], ["O", "4e", 0.4791, 0.2406, 0.2462], ["O", "4e", 0.4925, 0.0975, 0.9101], ["O", "4e", 0.4975, 0.5753, 0.1025]]}}, "measured": ["Measured at an unlisted temperature: a = 7.520 Å, b = 14.020 Å, c = 9.933 Å and β = 130.18° (Tillmanns, Acta Crystallographica B 25, 1444, 1969; COD 2107200). The relaxed volume is 7.3% larger. In the measured cell, the relaxed fractional coordinates put every atom within 0.15 Å of its measured place."], "notes_on_the_results": {"notes": ["Relaxed BaTi₅O₁₁: space group P2_1/c, 68 atoms in the primitive cell, 12.62 Å³ per atom, 4.28 g/cm³", "Neighbours: Ba has 11 O at 2.67 to 3.39 Å [1 more O at 3.50 Å]. Ti1, Ti2 and Ti4 have 6 O at 1.84 to 2.22 Å [TiO₆ octahedron, uneven bonds, angles 75 to 104°]. Ti3 has 6 O (1 at 1.76, 4 at 1.97 to 2.02 and 1 at 2.45 Å) [TiO₆ octahedron, uneven bonds, angles 75 to 105°]. Ti5 has 6 O at 1.89 to 2.14 Å [TiO₆ octahedron, uneven bonds, angles 81 to 99°]. O1, O4, O6 and O8 have 3 Ti at 1.89 to 2.22 Å and 1 Ba at 2.84 to 3.16 Å. O2 has 3 Ti (1 at 1.87, 1 at 1.96 and 1 at 2.45 Å, the nearest two 135° apart) and 1 Ba at 3.39 Å. O3 has 2 Ti at 1.84 and 1.92 Å (164° apart) and 2 Ba at 2.90 and 3.36 Å. O5 has 3 Ti (1 at 1.87, 1 at 2.14 and 1 at 2.19 Å) and 1 Ba at 3.21 Å. O7 has 2 Ti at 1.87 Å (105° apart) and 1 Ba at 2.67 Å. O9 has 3 Ti (1 at 1.98, 1 at 1.99 and 1 at 2.00 Å). O10 has 3 Ti (1 at 1.91, 1 at 2.01 and 1 at 2.22 Å) and 1 Ba at 3.25 Å. O11 has 2 Ti at 1.76 and 2.07 Å (104° apart) and 1 Ba at 2.73 Å. The shortest Ti–Ti distance is 2.97 Å and Ba–Ti 3.52 Å.", "Formation energy: −2.910 eV per atom, from bcc Ba (space group Im-3m), hcp Ti (space group P6_3/mmc) and O₂ molecules.", "Magnetism: no moments survive from a start with parallel spins.", "Band gap (RPBE): 2.79 eV, direct, at the zone-boundary point k = (0.5, 0, 0). Here k is in the reciprocal axes of the conventional cell."]}, "run_times": {"this_calculation": ["The learned potential PET-MAD, first guess at the structure, which DFT may not use (68 atoms): 26 s on 4 vCPUs (AMD EPYC).", "RPBE single point, 2 runs (68 atoms): 16 s (12 k-points, spin-polarised) and 35 s (48 k-points) on 16 vCPUs (AMD EPYC).", "RPBE relaxation (68 atoms, 12 k-points, 12 steps): 36 s on 16 vCPUs (AMD EPYC).", "RPBE single point with band energies, 2 runs (68 atoms, 12 k-points): 14 s (bands at 7 k-points) and 67 s (bands at 76 k-points) on 16 vCPUs (AMD EPYC).", "Together these used 47 vCPU-minutes."]}}